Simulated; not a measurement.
{"formula": "Er2Pd2In", "space_group": "P4/mbm", "property": "plasma frequency and Fermi velocity", "method": {"name": "r²SCAN", "program": "Our DFT code and BoltzTraP2 26.3.1", "known_error": "In our tests on 28 metals, its plasma frequencies missed the measured ones by 13% in the median and were mostly too high, most of all in the magnets Fe and FeSn, at 1.7 and 2.6 times the measured."}, "notes": ["BoltzTraP2 interpolated the bands from 1620 irreducible k-points. The sums over the Fermi surface are at 300 K, without spin–orbit coupling. The plasma frequency is Drude's, unscreened. All electrons are taken to have one mean free path λ, which isn't calculated. Correlations that make electrons heavier are left out.", "The remaining notes are on the crystal's structure and ground state.", "Er is calculated as trivalent, with its 4f electrons held in the core, so their moment and levels are left out. Its PAW file is pslibrary's, regenerated with an added f projector that was set by agreement with VASP."], "caution": "The crystal's structure or ground state is in some doubt; see the notes after the results.", "structure": {"cell": {"a": 7.67, "c": 3.606}, "sites": [["Er", "4g", 0.1731, 0.6731, 0], ["Pd", "4h", 0.372, 0.872, 0.5], ["In", "2b", 0, 0, 0.5]], "relaxed_in": "r²SCAN", "starting_structure": "a calculated one from the Materials Project"}, "values": {"plasma_frequency_eV": 3.73, "rms_fermi_velocity_1e5_m_per_s": 4.97, "resistivity_times_mean_free_path_1e-16_ohm_m2": 19.4, "lowest_plasma_frequency_eV": 3.26, "highest_plasma_frequency_eV": 4.51, "resistivity_times_mean_free_path_along_best_axis_1e-16_ohm_m2": 14.8, "resistivity_times_mean_free_path_along_worst_axis_1e-16_ohm_m2": 23.0}, "ground_state": {"method": "r²SCAN", "program": "our DFT code", "energy_above_hull_meV_per_atom": 0, "magnetic_order_without_4f_moments": "none"}, "notes_on_the_results": {"notes": ["The plasma frequency is 3.26 eV in the ab plane and 4.51 along c, with a root mean square of 3.73. On their own k-mesh, these sums have 0.46 states per eV and atom at the Fermi level.", "The resistivity times λ is 23.0 × 10⁻¹⁶ Ω m² in the ab plane and 14.8 along c, with a harmonic mean of 19.4.", "The remaining notes are on the crystal's structure and ground state.", "Learned potentials relaxed some other structures of this formula and put them higher, and DFT didn't calculate them, so one may still be lower."]}, "run_times": {"this_property": ["Our DFT code, r²SCAN single point with band energies (10 atoms, 275 k-points, bands at 48 k-points): 22 s on 4 vCPUs (AMD EPYC).", "Our DFT code, r²SCAN single point with band energies, 9 runs (10 atoms, 275 k-points): from 10 s (bands at 110 k-points) to 28 s (bands at 810 k-points) on 16 vCPUs (AMD EPYC), summing to 2.9 min.", "BoltzTraP2, band interpolation and Boltzmann transport, 5 runs (10 atoms, 8 bands): from 6 s (48 irreducible k-points) to 28 s (1,620 irreducible k-points) on 4 vCPUs (AMD EPYC), summing to 58 s.", "Together these used 52 vCPU-minutes."]}}